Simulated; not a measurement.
{"formula": "Cs2CeCu3F12", "space_group": "R-3m", "property": "orbital make-up of the electronic states", "method": {"name": "r²SCAN+U (U = 3 eV on Cu), with Löwdin's projections of the states", "program": "our DFT code", "known_error": "In our tests on eleven compounds of Cr to Ni, VASP's U, which acts on other orbitals than our DFT code's, gave the d states 1 to 9 points more of the valence edge, in one made the lowest empty state another band's, and moved the d states' centre up by up to 0.4 eV and the anion's p down by up to 0.6 in the five where those were compared, while another choice of orbitals often changes a share by 10 to 60% of itself."}, "notes": ["Our DFT code projects the states on free atoms' orbitals, made orthogonal by Löwdin's method, and our own script averages over energy, so counts and shares are approximate.", "A shell's centre is the mean energy of the middle 80% of its filled states, over all its element's atoms, and its marks are the means around their 10% and 90% points. Its count includes its share of the bonds, so a formally empty shell has one too.", "What a shell has below the lowest energy that is counted, as in the 2s bands of N, O and F, is left out, so its count can be short.", "Energies are from the valence-band top, and states are counted down to −12 eV, or −17 for Cs 5p. A shell may have gaps between its marks, so its centre is a mean and needn't be a level. Weight in a distant band can pull a mark far out, and the centre too.", "The U lowers the filled states of the shell that it acts on and raises the empty ones, so these figures depend on its size.", "The shares of the highest filled and the lowest empty state are means over any states that are degenerate with them. Those within 0.3 eV can differ, since a flatter band nearby can outweigh that state.", "The rest of the states lies in shells that aren't named, such as most elements' outer s, or in no orbital, as between the atoms. Most metals' empty p shells aren't projected on, so their neighbours' counts and shares take in part of that weight.", "The empty d shell of Cs isn't projected on, so the other atoms' shares take in part of that weight.", "The d shell of Ce is wide enough to take in part of the neighbours' states, so its weight in the filled states can be too high.", "These states are calculated without spin–orbit coupling, which would split Ce 4f and Cs 5p.", "The remaining notes are on the crystal's structure and ground state.", "A non-collinear magnetic order, of which none was calculated, may be lower.", "In our tests on five chlorides and bromides, the gap in r²SCAN with a U was up to 1.5 eV too narrow. We have tested no fluoride, whose gap may be several eV too narrow.", "r²SCAN+U can choose the wrong magnetic order, or give one to a crystal that really has none."], "caution": "The crystal's structure or ground state is in some doubt; see the notes after the results.", "values": {"filled_shells": {"Cs 5p": {"electrons_per_atom": 6.0, "centre_eV": -5.84, "lower_mark_eV": -6.1, "upper_mark_eV": -5.1}, "Ce 5d": {"electrons_per_atom": 1.2, "centre_eV": -3.57, "lower_mark_eV": -4.5, "upper_mark_eV": -2.5}, "Ce 4f": {"electrons_per_atom": 0.8, "centre_eV": -2.4, "lower_mark_eV": -3.3, "upper_mark_eV": -1.0}, "Cu 3d": {"electrons_per_atom": 9.1, "centre_eV": -2.55, "lower_mark_eV": -5.0, "upper_mark_eV": -0.6}, "F 2p": {"electrons_per_atom": 5.6, "centre_eV": -2.77, "lower_mark_eV": -4.6, "upper_mark_eV": -1.3}}, "shares_within_0.3_eV_of_the_valence_band_top_percent": {"Cu 3d": 60, "F 2p": 35, "Ce 4f": 2, "the rest": 4}, "shares_within_0.3_eV_of_the_conduction_band_bottom_percent": {"Ce 4f": 97, "F 2p": 2}, "shares_of_the_highest_filled_state_percent": {"Cu 3d": 58, "F 2p": 34, "Ce 4f": 3, "the rest": 4}, "shares_of_the_lowest_empty_state_percent": {"Ce 4f": 100}, "other_spins_edge_below_the_valence_band_top_eV": 0.08, "other_spins_edge_above_the_conduction_band_bottom_eV": 0.0, "top_and_bottom_have_opposite_spins": false}, "structure": {"cell": {"a": 7.245, "c": 20.397}, "sites": [["Cs", "6c", 0, 0, 0.3988], ["Ce", "3a", 0, 0, 0], ["Cu", "9d", 0.5, 0, 0.5], ["F", "18h", 0.1291, 0.8709, 0.1709], ["F", "18h", 0.1486, 0.8514, 0.9456]], "relaxed_in": "r²SCAN+U (U = 3 eV on Cu)", "starting_structure": "a calculated one from the Alexandria database"}, "ground_state": {"method": "r²SCAN+U", "program": "our DFT code", "energy_above_hull_meV_per_atom": 20, "magnetic_order": "ferrimagnetic"}, "notes_on_the_results": {"notes": ["The highest energy at which Cs 5p holds most of the states is −5.59 eV, with no empty range between that and the next filled states.", "The remaining notes are on the crystal's structure and ground state.", "In its magnetic order, a distortion shifts atoms by up to 0.02 Å, which is averaged out in the structure that is given.", "The electrons with a U may settle in several states, and this is the lowest that a search found in this cell."]}, "run_times": {"this_property": ["Our DFT code, r²SCAN+U single point with density of states (18 atoms, 5×5×5 k-mesh, 10×10×10 k-mesh for the density of states, spin-polarised): 78 s on 16 vCPUs (AMD EPYC)."]}}